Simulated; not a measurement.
{"formula": "Ti2GaC", "space_group": "P6_3/mmc", "property": "electron–phonon coupling and superconductivity", "method": {"name": "Harmonic phonons and their coupling to the electrons by linear response in r²SCAN, without spin–orbit coupling, and then the isotropic Eliashberg equations, with an assumed μ* of 0.13, the conventional value (arXiv:cond-mat/9604124), which we take at the phonons' root mean square energy", "program": "dft", "known_error": "In our tests on 39 superconductors it gave 0.3 to 5.5 times the measured transition temperature, and typically 1.3 times, on 20 its λ was typically 1.5 times the value inferred from experiment, and a few metals that hardly superconduct, or don't, got transitions of up to 12 K."}, "notes": ["The mesh of phonons stands for a supercell 12 Å wide. The electrons' smearing of 0.4 eV, with which the phonons were calculated, can hide a weak charge-density wave.", "A transition temperature of zero means that none was found down to 0.1 K."], "values": {"electron_phonon_coupling_lambda": 0.19, "lambda_by_the_element_that_moves": {"Ti": 0.1, "Ga": 0.07, "C": 0.03}, "three_lowest_branches_share_of_lambda_percent": 20, "most_strongly_coupled_share_of_the_zone_that_gives_half_of_lambda_percent": 37, "superconducting_temperature_K": 0.0, "superconducting_temperature_at_other_mu_star_K": {"0.10": 0, "0.16": 0}, "superconducting_temperature_anisotropic_K": 0.0, "sommerfeld_coefficient_with_phonon_enhancement_mJ_per_K2_per_mol_of_formula_units": 3.6, "states_of_both_spins_at_fermi_level_per_eV_per_atom": 0.32, "plasma_energy_eV": 3.9, "root_mean_square_fermi_speed_1e6_m_per_s": 0.49, "coupling_weighted_logarithmic_mean_phonon_energy_meV": 27, "coupling_weighted_root_mean_square_phonon_energy_meV": 39, "lambda_times_mean_square_phonon_energy_meV2": 280, "phonon_energy_below_which_half_of_lambda_lies_meV": 32, "highest_phonon_energy_meV": 85}, "structure": {"cell": {"a": 3.068, "c": 13.357}, "sites": [["Ti", "4f", "1/3", "2/3", 0.5855], ["Ga", "2c", "1/3", "2/3", 0.25], ["C", "2a", 0, 0, 0]], "relaxed_in": "r²SCAN", "starting_structure": "a calculated one from the Materials Project"}, "ground_state": {"method": "r²SCAN", "program": "dft", "energy_above_hull_meV_per_atom": 0, "magnetic_order": "none"}, "notes_on_the_results": {"notes": ["With an eighth of the points on the mesh for the Fermi surface, λ comes out within 1%. The full mesh's density of states is within 3% of the converged one. The phonons' own mesh wasn't refined. The phonons were calculated directly at only some of the wavevectors that would double the primitive cell, so an instability there could be missed. They are only interpolated at q = (0, 0, 0.5) and q = (0.5, 0, 0.5) in the reciprocal axes of the cell that is given."]}, "run_times": {"this_property": ["r²SCAN single point, 2 runs (8 atoms): 4 s (128 k-points) and 7 s (1,024 k-points) on 4 vCPUs (AMD EPYC).", "r²SCAN relaxation (8 atoms, 432 k-points, 3 steps): 10 s on 4 vCPUs (AMD EPYC).", "r²SCAN DFPT electron–phonon coupling with its ground state, Boltzmann resistivity and Eliashberg equations (8 atoms, 432 k-points, 16-point q-mesh, 8,192-point fine k- and q-mesh): 30 min on 60 vCPUs (Intel Xeon).", "Together these used 30 vCPU-hours."]}}